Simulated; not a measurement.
{"formula": "Mg2ScCl6", "space_group": "P-1", "property": "Bader charges", "method": {"name": "r²SCAN+rVV10, with Bader's analysis of the density", "program": "our DFT code", "known_error": "In our tests on over 100 crystals, our DFT code's and VASP's mean charges of an element differed by 0.01 e in the median, and by about 0.3 e at most, in perchlorates, where our DFT code's match a calculation with all the electrons."}, "notes": ["Sites are numbered by element in the order of the structure's list, and are given only where an element's atoms differ by 0.05 e or more.", "A Bader charge is not an oxidation state: in a salt it's usually smaller, and in an alloy it also counts how the atoms share the space.", "Our own script averages the atoms' charges, and gives any maximum of the density on a bond between two like atoms of a non-metal or metalloid to those atoms.", "The remaining notes are on the crystal's structure and ground state.", "Without a U, the gap in r²SCAN+rVV10 of a compound with moments on an open d shell can be several times too narrow.", "r²SCAN+rVV10 can choose the wrong magnetic order, or give one to a crystal that really has none."], "caution": "The crystal's structure or ground state is in some doubt; see the notes after the results.", "structure": {"cell": {"a": 7.046, "b": 7.14, "c": 8.611, "alpha": 89.58, "beta": 77.06, "gamma": 74.82}, "sites": [["Mg", "2i", 0.1567, 0.0875, 0.3391], ["Mg", "2i", 0.1653, 0.5825, 0.3299], ["Sc", "2i", 0.4987, 0.7874, 0.0002], ["Cl", "2i", 0.0987, 0.1004, 0.636], ["Cl", "2i", 0.1018, 0.5955, 0.6319], ["Cl", "2i", 0.1913, 0.0817, 0.0432], ["Cl", "2i", 0.24, 0.5658, 0.0328], ["Cl", "2i", 0.4219, 0.7721, 0.3092], ["Cl", "2i", 0.4238, 0.2632, 0.3089]], "relaxed_in": "r²SCAN+rVV10", "starting_structure": "a calculated one from the Alexandria database"}, "values": {"mean_charges_e": {"Mg": 1.74, "Sc": 1.57, "Cl": -0.84}, "charges_of_unlike_sites_e": {"Cl1": -0.87, "Cl2": -0.87, "Cl3": -0.82, "Cl4": -0.81, "Cl5": -0.84, "Cl6": -0.84}, "mean_basin_volumes_Å3": {"Mg": 5.4, "Sc": 12.2, "Cl": 30.0}}, "ground_state": {"method": "r²SCAN+rVV10", "program": "our DFT code", "energy_above_hull_meV_per_atom": 25, "magnetic_order": "ferromagnetic", "kind_of_order_is_decided_in_this_method": false}, "notes_on_the_results": {"notes": ["The remaining notes are on the crystal's structure and ground state.", "The crystal's relaxation began in space group C2/m with 9 atoms in the primitive cell, and didn't keep that symmetry.", "The magnetic order is undecided, since the lowest states are too close to rank with confidence."]}, "run_times": {"this_property": ["Our DFT code, r²SCAN+rVV10 single point with Bader charges (36 atoms, 60 k-points, spin-polarised): 3.7 min on 16 vCPUs (Intel Xeon)."]}}